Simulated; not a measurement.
{"material": "amorphous Si₅₅K₃₀Na₁₅ oxide", "nominal_atomic_percent": {"K": 12.9, "Na": 6.45, "O": 56.99, "Si": 23.66}, "how_its_cells_were_made": "The learned potential PET-MAD-S 1.6 cooled 6 melts of about 102 atoms (starting temperature 3600 to 4100 K) at 80 to 90 K/ps, with its pressure corrected to DFT's, to 45% of their starting temperature, and then to 300 K in a few ps. VASP, in r²SCAN+rVV10 without spin, then relaxed each glass's atoms and volume at 0 K. Springs kept the hot anions from pairing. So fast a quench leaves more disorder than a real glass has, and the composition may really crystallise or unmix.", "cells": 6, "density": {"method": "The volume that VASP's r²SCAN+rVV10 gave after the learned potential's quench.", "known_error": "It was 4% from the measured density (root mean square) in 45 oxide glasses and dense films.", "g_per_cm3": 2.35}, "thermal_conductivity": {"method": "Calculated by the harmonic theory of Allen and Feldman, in r²SCAN+rVV10 without spin, by our plane-wave PAW DFT code. That relaxed each cell's atoms again at its volume, to 0.003 eV/Å, and found its force constants by perturbation theory, at 500 eV and Γ. They were interpolated to 4×4×4 wavevectors, with the long-ranged forces of the Born charges. A mode's diffusivity sums its couplings to the others by the heat flux, and we gave that sum's delta function a Gaussian's standard deviation of 1.1 to 1.2 meV, which is four spacings of the lower half of the modes. The modes have Bose–Einstein statistics, and the structure is frozen at every temperature. Anharmonicity, the long free paths of sound waves, any electrons' heat and a film's interfaces are left out.", "known_error": "It usually reads low, and it failed its check on films. For about 55 bulk oxide glasses at room temperature, it gave a median 0.8 of the measured value, and 0.65 to 1.1 for eight in ten. About a quarter of those were measured as diffusivities, which we multiplied by our own heat capacities. For 19 oxide and nitride films the median was 0.8 too, but that range was 0.5 to 1.6, and it predicted the changes between one laboratory's films no better than assuming none. In–Zn and In–Ga–Zn oxides read 0.45 to 0.75, and no oxide of Hf or Zr could be checked. Other temperatures are nearly unchecked, and the cold values can be much lower still, as Si₃N₄'s was at 100 K.", "numerical_tests": "In tests on three to fourteen oxide cells each, other k-points, a higher cutoff or HSE06 moved the value at 300 K by under 2%. Twice the atoms moved Al₂O₃'s by 2%, and SiO₂'s by −1 ± 8%. VASP's force constants, with our own sum, agreed within 3% in two cells.", "cautions": ["Some of these results are doubtful; see the notes after them."], "at_300_k_w_per_m_k": 0.599, "its_standard_error_over_the_cells": 0.02, "by_cell_at_300_k_w_per_m_k": {"1": 0.549, "2": 0.686, "3": 0.577, "4": 0.654, "5": 0.548, "6": 0.579}, "thermal_diffusivity_at_300_k_mm2_per_s": 0.335, "by_temperature_w_per_m_k": {"100 K": 0.361, "150 K": 0.458, "200 K": 0.521, "250 K": 0.565, "300 K": 0.599, "400 K": 0.646, "500 K": 0.676, "600 K": 0.695}, "notes_on_the_results": {"cautions": ["In cell 3, some interpolated modes away from Γ are imaginary, and are left out."]}}, "minimum_thermal_conductivity": {"method": "Cahill and Pohl's formula, for comparison, with the speeds of sound from Voigt's averages of VASP's r²SCAN+rVV10 elastic constants. For those a learned potential proposed how the ions follow a strain.", "known_error": "For about 75 oxides and nitrides, the value at 300 K was a median 1.0 times the measured one, and 0.7 to 1.6 for eight in ten. Such cells' Young's moduli average about a fifth under the measured ones, so the speeds are probably a tenth low.", "longitudinal_and_transverse_speeds_km_per_s": [4.74, 2.71], "at_300_k_w_per_m_k": 0.82, "at_high_temperature_w_per_m_k": 0.9}, "thermodynamics": {"method": "Our harmonic sums over the same r²SCAN+rVV10 modes of our DFT code, at constant volume.", "known_error": "They weren't checked against measurements. They leave out anharmonicity, expansion, the glass transition and the configurational entropy.", "heat_capacity_j_per_g_k": {"100 K": 0.355, "150 K": 0.497, "200 K": 0.605, "250 K": 0.691, "300 K": 0.76, "400 K": 0.864, "500 K": 0.932, "600 K": 0.978}, "vibrational_entropy_at_300_k_j_per_k_and_mole_of_atoms": 19.6, "zero_point_energy_mev_per_atom": 84.7}, "vibrations": {"method": "Our sums over the same harmonic r²SCAN+rVV10 modes and Allen–Feldman diffusivities of our DFT code, with the cells pooled. A participation ratio is 1 where all atoms share a mode's energy equally.", "known_error": "They weren't checked against measurements. In four cells of various glasses, VASP's wavenumbers agreed within about 5 cm⁻¹ (root mean square). So small a cell describes the lowest band poorly, and overstates a localised mode's participation ratio.", "columns": ["per cent of the modes", "their mean diffusivity in mm²/s", "per cent of the conductivity at 300 K", "their mean participation ratio at Γ", "per cent of the infrared intensity at Γ, by the Born charges of every cell"], "by_wavenumber_per_cm": {"0 to 100": [11.8, 0.559, 28.6, 0.26, 1.1], "100 to 200": [18.8, 0.418, 33.2, 0.3, 3.2], "200 to 300": [13.1, 0.284, 14.6, 0.35, 2.9], "300 to 400": [11.1, 0.237, 9.2, 0.38, 4.8], "400 to 500": [10.7, 0.236, 7.7, 0.4, 8.8], "500 to 600": [4.1, 0.128, 1.4, 0.3, 2.3], "600 to 700": [4.5, 0.158, 1.5, 0.24, 3.6], "700 to 800": [5.6, 0.156, 1.5, 0.21, 7.1], "800 to 900": [2.1, 0.056, 0.2, 0.1, 5.1], "900 to 1000": [5.6, 0.125, 0.7, 0.12, 26.2], "1000 to 1100": [8.1, 0.181, 1.1, 0.19, 23.0], "1100 to 1200": [4.3, 0.222, 0.6, 0.13, 10.9], "1200 to 1300": [0.2, 0.077, 0.0, 0.02, 0.9]}}, "dielectric_response": {"method": "Perturbation theory in r²SCAN+rVV10 by our DFT code, on a shifted 2×2×2 mesh, with the ions' part from the harmonic modes at Γ. One soft mode can dominate that part in a cell, so these are medians over every cell.", "known_error": "These weren't themselves checked against measurements. In 356 oxide cells both constants were a median 2% above those of a method in VASP, whose static constant erred by about 25% against measured oxides. That one was 1.6 to 1.8 times too high for five of nine films with much La or Zr, and only 0.4 to 0.6 of the four highest measured constants, those of Nb₂O₅, SrTa₂O₆, LaLuO₃ and a bismuth borate.", "electronic_dielectric_constant": 2.22, "static_dielectric_constant": 6.49, "mean_born_charges_e": {"K": 1.16, "Na": 1.04, "O": -1.59, "Si": 2.92}}, "run_times": ["r²SCAN+rVV10 relaxation, perturbation theory with a field and Allen–Feldman sums in our DFT code, 6 runs (99 to 102 atoms): 506 to 592 s each on 16 vCPUs (AMD EPYC)."]}